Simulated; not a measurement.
{"formula": "SnS", "space_group": "Fm-3m", "property": "electron–phonon coupling and superconductivity", "method": {"name": "An attempt at harmonic phonons and their coupling to the electrons by linear response in r²SCAN, without spin–orbit coupling", "program": "dft", "known_error": "In our tests on 39 superconductors it gave 0.3 to 5.5 times the measured transition temperature, and typically 1.3 times, on 20 its λ was typically 1.5 times the value inferred from experiment, and a few metals that hardly superconduct, or don't, got transitions of up to 12 K."}, "notes": ["The remaining notes are on the crystal's structure and ground state.", "The ground state's two gaps alone don't show whether spin–orbit coupling has inverted the bands."], "caution": "Some of these results are doubtful; see the notes after them.", "values": {"electron_phonon_coupling_lambda": null, "superconducting_temperature_K": null}, "structure": {"cell": {"a": 5.811}, "sites": [["Sn", "4a", 0, 0, 0], ["S", "4b", 0.5, 0.5, 0.5]], "relaxed_in": "r²SCAN", "starting_structure": "a calculated one from the Materials Project"}, "ground_state": {"method": "r²SCAN", "program": "dft", "energy_above_hull_meV_per_atom": 96, "magnetic_order": "none"}, "notes_on_the_results": {"notes": ["With spin–orbit coupling the ground state has a gap, so the real crystal may be no metal, though it's calculated as one here.", "No value is given. On its mesh of k-points, and without spin–orbit coupling, r²SCAN gives it a gap of about 0.8 eV, so the linear response wasn't started. The crystal may be a semiconductor, or a semimetal whose small pockets that mesh misses.", "The remaining notes are on the crystal's structure and ground state.", "The crystal lies 96 meV per atom above another structure of this formula, a measured one (COD 8104281) in space group Pnma.", "The ground state's bands, in r²SCAN, touch or overlap only slightly, and that functional can close a real gap."]}, "run_times": {"this_property": ["r²SCAN single point (2 atoms, 6×6×6 k-mesh): 3 s on 4 vCPUs (AMD EPYC).", "r²SCAN relaxation, 2 runs (2 atoms, 4 steps): 5 s (7×7×7 k-mesh) and 5 s (9×9×9 k-mesh) on 4 vCPUs (AMD EPYC).", "Together these used 52 vCPU-seconds."]}}